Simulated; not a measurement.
{"material": "amorphous Hf₀.₉Lu₀.₁O₁.₉₅ on monolayer MoTe₂", "family": "amorphous insulators on monolayer channels", "design": {"channel": "MoTe2", "host": "Hf", "guest": "Lu", "share": 0.1, "nitrogen": 0}, "what": "one periodic stack of amorphous Hf₀.₉Lu₀.₁O₁.₉₅ and monolayer MoTe₂, with two interfaces", "formula": "Hf41Lu4Mo12H8O92Te24", "method": "A stack is periodic, with one perfect trigonal prismatic sheet of 12 formula units between the two faces of a film of the insulator. The film was melted and quenched alone by the learned potential PET-MAD, with every mass set to 25 u, and four hydrogens on each face, which extra anions balance (two H₂O in an oxide). Restraints kept it within 21 Å, the anions apart, and each hydrogen on an anion near its face. That potential, with D3's dispersion, laid the sheet on the film and set the stack's height. Then r²SCAN+rVV10 relaxed its atoms for up to about eight steps at Γ, and r²SCAN at one other k-point lined up the sheet and the film's middle by the potentials at their atoms. The insulator's edges are medians over 6 cells of the glass alone, which PET-MAD quenched and r²SCAN relaxed. They are from PBE0 with 1/ε∞ of exact exchange, in one snapshot of PET-MAD's zero-point and 300 K vibrations. The sheet is cut from the 2H crystal, as r²SCAN+rVV10 relaxes that. Its edges are the free sheet's in HSE06, each moved as spin–orbit coupling moves r²SCAN's. The code is our DFT code, but for the crystal, the spin–orbit shifts and the glass's ε∞, which are VASP's.", "check_against_measurements": {"summary": "This method failed its check, against 20 barriers for holes by photoemission on MoS₂ and WS₂ of one or more layers. A change of insulator was 1.31 eV off (root mean square), where 0.5 was allowed and predicting no change gives 1.28. The values were 1.0 eV off, and the worst, one each of TiO₂ and ZnO, 2.5 eV. Three changes of channel on silica were 0.95 eV off, against 0.57. Six conduction edges by internal photoemission were from 0.4 eV too low to 1.4 eV too high. These figures are from before hydrogen was tethered to the anions in the melt. The channel's gap, which the barrier for electrons subtracts, is unchecked, as are the density, the permittivity and the bonds.", "properties": {}}, "caveats": ["The barriers rest on the dipoles of the film's faces, which the potential and the assumed amount of hydrogen set, and the standard errors leave that out. The potential feels no long-range field, and nothing keeps a film unpolarised. So a stack's barriers are for the film's middle, between faces whose own can differ by 2 eV. An insulator that is grown on a sheet may meet it quite differently, and its screening of the sheet's gap isn't included.", "A stack has a gap if r²SCAN gives it over 0.3 eV at its one k-point. The others are averaged in, and the mean is unsound if they are the majority.", "By our own rule, a cell is partly crystallised if its cations' strongest Bragg peak is over half a perfect crystal's. Glassy ones have 0.15 to 0.4 of it, and some lie between.", "The hybrid's gaps of these glasses can miss those of real films by about 2 eV either way. Silica's is 9.9 eV against a measured 8.9 (Afanas'ev and Stesmans, 2000).", "The quick quench leaves defects in some films, such as molecules of water, or silicon with under four anions."], "this_stack": {"electron_barrier_ev": 2.187, "hole_barrier_ev": 2.629, "r2scan_gap_at_one_k_point_ev": 1.525}, "mean_of_all_stacks": {"electron_barrier_ev": 1.745, "hole_barrier_ev": 3.071, "percent_with_a_gap": 100.0}, "partly_crystallised": false, "strongest_bragg_peak_of_the_cations": 0.217, "closest_pair_across_without_hydrogen": {"atoms": "Te–O", "angstrom": 3.13}, "hydrogens_on_no_anion": 0, "oxygens_with_two_or_more_hydrogens": 0, "quench_ps": 14.1, "structure_from_learned_potential": {"lattice_angstrom": [[12.271, 0.0, 0.0], [-6.135, 10.627, 0.0], [0.0, 0.0, 24.492]], "sites_fractional": [["Mo", 0.1861, 0.6787, 0.0729], ["Te", 0.853, 0.3436, 0.0003], ["Te", 0.8534, 0.3442, 0.1475], ["Mo", 0.3536, 0.0107, 0.0742], ["Te", 0.0184, 0.6773, 0.0], ["Te", 0.0204, 0.6774, 0.1469], ["Mo", 0.1856, 0.1784, 0.0747], ["Te", 0.8525, 0.8441, 0.0013], ["Te", 0.8539, 0.8454, 0.148], ["Mo", 0.353, 0.5106, 0.0749], ["Te", 0.0197, 0.1773, 0.0004], ["Te", 0.0201, 0.1791, 0.1479], ["Mo", 0.5198, 0.8449, 0.0749], ["Te", 0.1867, 0.51, 0.0007], ["Te", 0.1851, 0.5133, 0.1458], ["Mo", 0.5192, 0.3432, 0.0747], ["Te", 0.1867, 0.012, 0.002], ["Te", 0.1862, 0.0108, 0.1474], ["Mo", 0.6868, 0.6774, 0.0755], ["Te", 0.353, 0.3438, 0.0014], ["Te", 0.3525, 0.3434, 0.1479], ["Mo", 0.854, 0.0121, 0.0747], ["Te", 0.5217, 0.6788, 0.0028], ["Te", 0.5188, 0.6775, 0.1485], ["Mo", 0.6864, 0.1778, 0.0743], ["Te", 0.3545, 0.845, 0.0003], ["Te", 0.3516, 0.8432, 0.1473], ["Mo", 0.8526, 0.5105, 0.074], ["Te", 0.52, 0.1774, 0.0009], ["Te", 0.5189, 0.1759, 0.1476], ["Mo", 0.0191, 0.8439, 0.0744], ["Te", 0.6851, 0.5104, 0.0014], ["Te", 0.6855, 0.5093, 0.1481], ["Mo", 0.0193, 0.3439, 0.0738], ["Te", 0.6866, 0.011, 0.0013], ["Te", 0.6867, 0.0115, 0.1479], ["O", 0.7986, 0.6243, 0.5522], ["Hf", 0.1546, 0.0776, 0.3571], ["O", 0.9763, 0.5987, 0.634], ["O", 0.367, 0.5451, 0.8867], ["Hf", 0.6344, 0.6877, 0.681], ["Lu", 0.0833, 0.9204, 0.5648], ["Hf", 0.1296, 0.4531, 0.7121], ["O", 0.2196, 0.4833, 0.6063], ["O", 0.2292, 0.0656, 0.7727], ["Hf", 0.3932, 0.4394, 0.7267], ["O", 0.1253, 0.9111, 0.3261], ["O", 0.9567, 0.9221, 0.3787], ["Hf", 0.9894, 0.5317, 0.3645], ["O", 0.0607, 0.0849, 0.5964], ["Hf", 0.9533, 0.3677, 0.5078], ["Hf", 0.9057, 0.2914, 0.8242], ["O", 0.9451, 0.7303, 0.7385], ["O", 0.4212, 0.9374, 0.6788], ["O", 0.0362, 0.7499, 0.5035], ["Hf", 0.1633, 0.6116, 0.6047], ["O", 0.556, 0.7406, 0.5296], ["Hf", 0.9405, 0.7602, 0.339], ["O", 0.7722, 0.782, 0.4539], ["O", 0.5531, 0.3654, 0.3785], ["O", 0.7356, 0.581, 0.6732], ["O", 0.3299, 0.4682, 0.4804], ["O", 0.5138, 0.1847, 0.513], ["O", 0.3363, 0.9103, 0.5166], ["Hf", 0.047, 0.276, 0.3697], ["O", 0.5941, 0.3786, 0.6032], ["O", 0.292, 0.3161, 0.5737], ["Hf", 0.8719, 0.0366, 0.7461], ["Hf", 0.3499, 0.9585, 0.6039], ["O", 0.6443, 0.8976, 0.3743], ["Hf", 0.5905, 0.9475, 0.6632], ["Hf", 0.2376, 0.4055, 0.8466], ["Hf", 0.1254, 0.2692, 0.6184], ["Hf", 0.7104, 0.7209, 0.5339], ["Hf", 0.8759, 0.5881, 0.4862], ["O", 0.0717, 0.439, 0.3382], ["O", 0.534, 0.9858, 0.5831], ["O", 0.7558, 0.0206, 0.6142], ["O", 0.1279, 0.0052, 0.4801], ["O", 0.8941, 0.8966, 0.5379], ["O", 0.3501, 0.72, 0.4659], ["O", 0.4987, 0.4672, 0.2859], ["Hf", 0.2812, 0.1709, 0.8401], ["O", 0.8565, 0.453, 0.5404], ["O", 0.4468, 0.2036, 0.8626], ["O", 0.9686, 0.366, 0.7522], ["O", 0.2607, 0.4901, 0.7705], ["Hf", 0.0507, 0.8749, 0.7939], ["O", 0.6467, 0.4643, 0.8416], ["Lu", 0.3997, 0.5532, 0.5719], ["O", 0.5969, 0.9963, 0.4786], ["O", 0.0616, 0.2861, 0.5395], ["O", 0.579, 0.5839, 0.7513], ["O", 0.8443, 0.0499, 0.4541], ["O", 0.8208, 0.231, 0.564], ["O", 0.7216, 0.0865, 0.7099], ["Hf", 0.6546, 0.4836, 0.3129], ["O", 0.6003, 0.163, 0.3826], ["Hf", 0.6465, 0.139, 0.5302], ["O", 0.7514, 0.3222, 0.6509], ["Hf", 0.7923, 0.5035, 0.6141], ["Hf", 0.3246, 0.0069, 0.7266], ["O", 0.8979, 0.7294, 0.8364], ["Lu", 0.7566, 0.5838, 0.7664], ["O", 0.337, 0.7252, 0.3443], ["O", 0.543, 0.785, 0.6882], ["O", 0.1812, 0.8404, 0.7512], ["O", 0.4571, 0.1476, 0.63], ["O", 0.9751, 0.8459, 0.6377], ["O", 0.0996, 0.5571, 0.5231], ["O", 0.9251, 0.664, 0.403], ["Hf", 0.4534, 0.1567, 0.3371], ["O", 0.5884, 0.2946, 0.2793], ["Hf", 0.8809, 0.9521, 0.6253], ["Hf", 0.0646, 0.767, 0.6761], ["Hf", 0.1898, 0.737, 0.483], ["Hf", 0.8339, 0.2117, 0.6475], ["O", 0.3442, 0.3394, 0.7997], ["O", 0.2866, 0.068, 0.559], ["O", 0.7331, 0.6752, 0.3415], ["Hf", 0.4985, 0.4475, 0.4537], ["Hf", 0.311, 0.0517, 0.4746], ["Hf", 0.6023, 0.2844, 0.8168], ["O", 0.1757, 0.7935, 0.597], ["O", 0.3809, 0.9788, 0.3184], ["O", 0.099, 0.1612, 0.424], ["O", 0.2443, 0.8855, 0.4251], ["O", 0.1518, 0.9695, 0.8655], ["Lu", 0.2834, 0.5621, 0.4098], ["Hf", 0.4694, 0.8352, 0.5205], ["O", 0.0663, 0.38, 0.8627], ["O", 0.0112, 0.3489, 0.644], ["Hf", 0.3132, 0.3536, 0.298], ["O", 0.9559, 0.1286, 0.6772], ["O", 0.8604, 0.1189, 0.8134], ["O", 0.2382, 0.4256, 0.2493], ["O", 0.0895, 0.3712, 0.4443], ["O", 0.8346, 0.6224, 0.2736], ["O", 0.6887, 0.3909, 0.7495], ["O", 0.7627, 0.2348, 0.4643], ["Hf", 0.5761, 0.2884, 0.6847], ["O", 0.5531, 0.5311, 0.5245], ["O", 0.8636, 0.1895, 0.3629], ["O", 0.2749, 0.3974, 0.369], ["O", 0.1977, 0.2431, 0.8832], ["O", 0.5072, 0.5959, 0.409], ["O", 0.3475, 0.725, 0.5804], ["Hf", 0.7206, 0.0698, 0.4088], ["Hf", 0.2365, 0.8235, 0.3496], ["O", 0.1091, 0.1906, 0.3158], ["O", 0.3223, 0.1197, 0.3974], ["Hf", 0.9444, 0.9686, 0.4584], ["O", 0.7933, 0.4328, 0.3461], ["O", 0.1663, 0.621, 0.687], ["Hf", 0.7071, 0.341, 0.4142], ["O", 0.3674, 0.2703, 0.4834], ["O", 0.982, 0.9825, 0.7778], ["O", 0.7898, 0.8774, 0.7025], ["Hf", 0.1937, 0.2934, 0.4886], ["O", 0.2138, 0.3439, 0.6898], ["O", 0.7192, 0.775, 0.6092], ["O", 0.5023, 0.158, 0.75], ["O", 0.6885, 0.4734, 0.4583], ["O", 0.3147, 0.187, 0.3027], ["O", 0.4686, 0.5493, 0.6516], ["O", 0.2217, 0.9654, 0.6602], ["O", 0.9065, 0.4554, 0.4399], ["O", 0.4377, 0.3223, 0.695], ["Hf", 0.6614, 0.7505, 0.3906], ["O", 0.7459, 0.2812, 0.8477], ["Hf", 0.4298, 0.2588, 0.5704], ["O", 0.0623, 0.6862, 0.316], ["O", 0.1471, 0.6438, 0.4098], ["H", 0.8851, 0.6007, 0.2509], ["H", 0.6558, 0.2787, 0.2705], ["H", 0.1792, 0.4472, 0.2649], ["H", 0.4207, 0.7752, 0.3297], ["H", 0.8747, 0.7297, 0.8738], ["H", 0.4287, 0.572, 0.9151], ["H", 0.5786, 0.4739, 0.8554], ["H", 0.1241, 0.9474, 0.9028]]}, "structure_after_r2scan": {"lattice_angstrom": [[12.271, 0.0, 0.0], [-6.135, 10.627, 0.0], [0.0, 0.0, 24.492]], "sites_fractional": [["Mo", 0.1751, 0.6595, 0.0831], ["Te", 0.8392, 0.3249, 0.0105], ["Te", 0.8398, 0.3255, 0.1586], ["Mo", 0.3396, 0.99, 0.0844], ["Te", 0.0059, 0.6587, 0.0108], ["Te", 0.0092, 0.6586, 0.1562], ["Mo", 0.1735, 0.1606, 0.0853], ["Te", 0.8389, 0.8252, 0.0115], ["Te", 0.8408, 0.8266, 0.1594], ["Mo", 0.3396, 0.4911, 0.0854], ["Te", 0.0067, 0.1587, 0.011], ["Te", 0.0066, 0.16, 0.1587], ["Mo", 0.506, 0.8255, 0.085], ["Te", 0.1734, 0.4904, 0.0106], ["Te", 0.1718, 0.493, 0.1573], ["Mo", 0.504, 0.3233, 0.0857], ["Te", 0.1727, 0.993, 0.0124], ["Te", 0.173, 0.9917, 0.1581], ["Mo", 0.674, 0.6601, 0.086], ["Te", 0.3401, 0.3256, 0.0112], ["Te", 0.3388, 0.3252, 0.1594], ["Mo", 0.8409, 0.9922, 0.0852], ["Te", 0.5072, 0.6586, 0.0126], ["Te", 0.5056, 0.659, 0.1592], ["Mo", 0.6734, 0.1598, 0.0848], ["Te", 0.3417, 0.8259, 0.01], ["Te", 0.3389, 0.8241, 0.1583], ["Mo", 0.8398, 0.4907, 0.0844], ["Te", 0.5061, 0.1587, 0.0113], ["Te", 0.504, 0.1551, 0.1581], ["Mo", 0.0048, 0.8251, 0.0848], ["Te", 0.6713, 0.4913, 0.0124], ["Te", 0.6728, 0.4906, 0.158], ["Mo", 0.0051, 0.325, 0.0844], ["Te", 0.6739, 0.9926, 0.0118], ["Te", 0.6734, 0.9925, 0.1583], ["O", 0.8021, 0.6326, 0.5445], ["Hf", 0.1624, 0.0806, 0.3598], ["O", 0.9714, 0.6061, 0.6246], ["O", 0.3496, 0.5548, 0.8858], ["Hf", 0.6286, 0.6856, 0.6745], ["Lu", 0.0865, 0.9124, 0.5625], ["Hf", 0.1436, 0.467, 0.701], ["O", 0.2477, 0.5401, 0.6283], ["O", 0.2384, 0.0655, 0.7767], ["Hf", 0.3899, 0.4344, 0.7177], ["O", 0.1323, 0.9113, 0.3292], ["O", 0.9598, 0.9242, 0.378], ["Hf", 0.0001, 0.5245, 0.3654], ["O", 0.0621, 0.0749, 0.591], ["Hf", 0.9474, 0.3595, 0.51], ["Hf", 0.9048, 0.2893, 0.8076], ["O", 0.9421, 0.7272, 0.7417], ["O", 0.4341, 0.9506, 0.6771], ["O", 0.056, 0.743, 0.508], ["Hf", 0.1481, 0.6191, 0.6021], ["O", 0.5491, 0.7423, 0.5397], ["Hf", 0.9488, 0.7591, 0.3404], ["O", 0.7623, 0.8042, 0.4512], ["O", 0.5597, 0.3673, 0.3757], ["O", 0.7378, 0.5884, 0.672], ["O", 0.3144, 0.4902, 0.4831], ["O", 0.5125, 0.1902, 0.5047], ["O", 0.3422, 0.9158, 0.517], ["Hf", 0.0156, 0.2487, 0.3775], ["O", 0.5937, 0.3935, 0.5975], ["O", 0.2884, 0.3252, 0.57], ["Hf", 0.8759, 0.0398, 0.737], ["Hf", 0.3608, 0.975, 0.6044], ["O", 0.655, 0.9129, 0.3668], ["Hf", 0.6027, 0.9519, 0.6554], ["Hf", 0.2435, 0.4174, 0.8375], ["Hf", 0.1154, 0.2495, 0.6148], ["Hf", 0.7018, 0.7183, 0.5276], ["Hf", 0.8875, 0.59, 0.4853], ["O", 0.0803, 0.4259, 0.3438], ["O", 0.5342, 0.9818, 0.5799], ["O", 0.7517, 0.9994, 0.6057], ["O", 0.1265, 0.9902, 0.4752], ["O", 0.8971, 0.8963, 0.5332], ["O", 0.3807, 0.7468, 0.4507], ["O", 0.509, 0.4685, 0.2859], ["Hf", 0.2837, 0.1813, 0.8401], ["O", 0.8445, 0.4461, 0.5387], ["O", 0.4511, 0.2154, 0.8609], ["O", 0.9553, 0.3406, 0.7298], ["O", 0.2743, 0.5016, 0.7588], ["Hf", 0.0543, 0.8861, 0.7922], ["O", 0.6629, 0.473, 0.8415], ["Lu", 0.3885, 0.5578, 0.5695], ["O", 0.6096, 0.0045, 0.4781], ["O", 0.0612, 0.2809, 0.5392], ["O", 0.5715, 0.5866, 0.7462], ["O", 0.8716, 0.082, 0.4373], ["O", 0.8116, 0.2292, 0.5697], ["O", 0.732, 0.0956, 0.7035], ["Hf", 0.6686, 0.4868, 0.3096], ["O", 0.6, 0.1635, 0.3839], ["Hf", 0.6429, 0.1463, 0.5313], ["O", 0.7598, 0.3474, 0.6525], ["Hf", 0.7856, 0.514, 0.609], ["Hf", 0.3308, 0.0074, 0.7275], ["O", 0.889, 0.7569, 0.835], ["Lu", 0.7496, 0.5952, 0.7669], ["O", 0.3342, 0.7194, 0.335], ["O", 0.5322, 0.7785, 0.6704], ["O", 0.178, 0.8428, 0.7485], ["O", 0.4942, 0.1644, 0.6157], ["O", 0.9825, 0.8466, 0.6372], ["O", 0.0876, 0.5418, 0.5241], ["O", 0.9386, 0.6713, 0.4062], ["Hf", 0.4586, 0.1573, 0.3354], ["O", 0.5993, 0.2935, 0.2795], ["Hf", 0.8787, 0.9443, 0.6185], ["Hf", 0.057, 0.7556, 0.6791], ["Hf", 0.207, 0.7291, 0.4829], ["Hf", 0.8491, 0.2479, 0.6537], ["O", 0.3414, 0.3404, 0.7929], ["O", 0.2898, 0.0765, 0.5564], ["O", 0.7419, 0.6738, 0.343], ["Hf", 0.5006, 0.4519, 0.442], ["Hf", 0.3121, 0.0445, 0.4729], ["Hf", 0.6037, 0.29, 0.8132], ["O", 0.1878, 0.8062, 0.6071], ["O", 0.3869, 0.9805, 0.3167], ["O", 0.1087, 0.1603, 0.4274], ["O", 0.2523, 0.8791, 0.4248], ["O", 0.1375, 0.9864, 0.8665], ["Lu", 0.3059, 0.5741, 0.4028], ["Hf", 0.4774, 0.8425, 0.5147], ["O", 0.0694, 0.3915, 0.8399], ["O", 0.0265, 0.3651, 0.6304], ["Hf", 0.3288, 0.3592, 0.3071], ["O", 0.957, 0.1309, 0.6677], ["O", 0.8696, 0.1194, 0.8062], ["O", 0.2613, 0.4557, 0.2718], ["O", 0.0708, 0.3533, 0.4458], ["O", 0.8471, 0.6284, 0.2731], ["O", 0.675, 0.4013, 0.7472], ["O", 0.763, 0.2378, 0.4668], ["Hf", 0.5757, 0.2941, 0.6808], ["O", 0.5503, 0.5392, 0.5141], ["O", 0.8442, 0.2084, 0.3571], ["O", 0.3284, 0.3972, 0.3855], ["O", 0.2035, 0.2628, 0.8795], ["O", 0.5151, 0.6179, 0.4058], ["O", 0.311, 0.7098, 0.5531], ["Hf", 0.714, 0.0765, 0.4047], ["Hf", 0.244, 0.8253, 0.3484], ["O", 0.1182, 0.2032, 0.3242], ["O", 0.3303, 0.1193, 0.3976], ["Hf", 0.9509, 0.9776, 0.4561], ["O", 0.8032, 0.4392, 0.3458], ["O", 0.1319, 0.6221, 0.6888], ["Hf", 0.7131, 0.346, 0.4138], ["O", 0.3734, 0.2895, 0.4811], ["O", 0.9958, 0.9913, 0.7618], ["O", 0.7782, 0.8766, 0.6987], ["Hf", 0.2015, 0.3085, 0.4865], ["O", 0.2109, 0.3383, 0.683], ["O", 0.7284, 0.7633, 0.6048], ["O", 0.5089, 0.1661, 0.7462], ["O", 0.6967, 0.4828, 0.4531], ["O", 0.3165, 0.1858, 0.3039], ["O", 0.4711, 0.5402, 0.6447], ["O", 0.2507, 0.0035, 0.6607], ["O", 0.9098, 0.4537, 0.4392], ["O", 0.4259, 0.3092, 0.6846], ["Hf", 0.6694, 0.7641, 0.3829], ["O", 0.7489, 0.2785, 0.8358], ["Hf", 0.4329, 0.2695, 0.5631], ["O", 0.0678, 0.6818, 0.3185], ["O", 0.1566, 0.6329, 0.411], ["H", 0.9011, 0.6074, 0.2522], ["H", 0.6676, 0.277, 0.273], ["H", 0.1835, 0.4483, 0.2858], ["H", 0.4029, 0.7539, 0.3093], ["H", 0.8696, 0.7691, 0.8718], ["H", 0.4354, 0.6104, 0.8959], ["H", 0.639, 0.488, 0.8768], ["H", 0.0999, 0.9698, 0.9023]]}, "definitions": "The barrier for holes is the channel's valence edge less the insulator's, and that for electrons is the insulator's conduction edge less the channel's. By our own rule, the glass's valence edge passes over one filled level for every 20 anions, which in oxides usually puts it 0.2 to 0.7 eV under the highest, and with nitrogen can put it further. Its conduction edge passes over up to as many empty levels that are spread over fewer than ten atoms.", "run_times": ["r²SCAN and HSE06 on the channel in our DFT code, 2 runs (3 to 12 atoms): 17 to 235 s each on 16 vCPUs (AMD EPYC, Intel Xeon).", "melt, quench and vibrations of the glass with PET-MAD, 6 runs (106 atoms): 2,102 to 2,278 s each on 4 vCPUs (AMD EPYC).", "r²SCAN relaxation of the glass in our DFT code, 6 runs (106 atoms): 373 to 878 s each on 16 vCPUs (AMD EPYC, Intel Xeon).", "levels of the glass in our DFT code, once with HSE06 and twice with dielectric-dependent PBE0, 6 runs (106 atoms): 499 to 894 s each on 16 vCPUs (AMD EPYC, Intel Xeon).", "melt and quench of the film with PET-MAD, 16 runs (145 atoms): 1,358 to 2,782 s each on 4 vCPUs (AMD EPYC, Intel Xeon).", "relaxation of the sheet on the film with PET-MAD and D3, 16 runs (181 atoms): 408 to 820 s each on 4 vCPUs (AMD EPYC, Intel Xeon).", "r²SCAN+rVV10 relaxation of the stack in our DFT code, 16 runs (181 atoms): 124 to 483 s each on 16 vCPUs (AMD EPYC, Intel Xeon)."]}